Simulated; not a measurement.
{"material": "amorphous B₂Ba₂O₅ on 4H-SiC", "family": "amorphous insulators on GaN and silicon carbide", "design": {"channel": "4H-SiC", "host": "B", "guest": "Ba", "share": 0.5, "nitrogen": 0}, "what": "one cell of amorphous B₂Ba₂O₅", "formula": "Ba24B24O60", "method": "Quenched from the melt with the learned potential PET-MAD, which also gave the vibrations, and relaxed with its cell in r²SCAN (our DFT code). The gap with vibrations is from one snapshot, so its difference from the gap at rest is noisy. A gap is at Γ. It passes over one filled level for every 20 anions, and up to as many empty ones that are spread over fewer than ten atoms. The optical permittivity is from r²SCAN in VASP.", "check_against_measurements": {"summary": "Barriers for holes were compared with 18 photoemission values from three groups, mostly of simple oxides on GaN. A change of insulator within one group's values was 0.63 eV off, against 1.03 eV for predicting no change, but among the metal oxides alone it was hardly better than predicting no change. Barriers for electrons failed the same check (1.6 eV off, no better than no change), and oxynitrides, the interface's own dipole and the other properties are unchecked.", "properties": {"barrier for holes": {"bar": "missed, with an error in a change of 0.63 eV, where 0.5 was allowed and predicting no change gives 1.03", "least_change_taken_as_resolved": "0.65 eV"}}, "failed": {"barrier for electrons": "an error in a change of 1.63 eV, against a bar of 0.50 and 1.60 for predicting no change"}}, "known_limit": "Against 12 measured cases on GaN and SiC, ten of this method's conduction edges were within about 0.8 eV, as often high as low. MgO's was about 3 eV too low, and that of an oxide of Al and Ti 1.5 eV too high. So a change in the barrier for electrons between insulators was no better than predicting none.", "caveats": ["By our own rule, a cell is partly crystallised if its cations' strongest Bragg peak is over half a perfect crystal's. Glassy ones have 0.15 to 0.4 of it, and some lie between.", "The hybrid's gaps of these glasses can miss those of real films by about 2 eV either way. Silica's is 9.9 eV against a measured 8.9 (Afanas'ev and Stesmans, 2000), and MgO's barriers on GaN are 2.3 eV for holes and 0.1 for electrons, against a measured 1.2 and 2.8 (Supardan and colleagues, 2019)."], "quench_ps": 14.1, "partly_crystallised": false, "density_g_cm3": 4.022, "optical_permittivity_zz": 2.717, "gap_ev": {"r2scan": 3.808, "hse06": 4.795, "dielectric_dependent_pbe0": 6.58, "dielectric_dependent_pbe0_with_vibrations": 6.289}, "cations": {"B": {"anions_around": 2.833, "median_bond_angstrom": 1.372}, "Ba": {"anions_around": 6.75, "median_bond_angstrom": 2.767}}, "largest_force_left_ev_angstrom": 0.208, "structure_from_learned_potential": {"lattice_angstrom": [[12.603, 0.0, 0.0], [0.0, 12.603, 0.0], [0.0, 0.0, 12.603]], "sites_fractional": [["B", 0.3509, 0.5625, 0.9961], ["O", 0.4177, 0.9557, 0.5565], ["O", 0.1511, 0.8308, 0.9842], ["B", 0.2763, 0.3429, 0.6466], ["Ba", 0.4032, 0.1067, 0.7307], ["O", 0.1331, 0.7291, 0.826], ["O", 0.2565, 0.2045, 0.9152], ["Ba", 0.1812, 0.5842, 0.6803], ["O", 0.1691, 0.3226, 0.6156], ["O", 0.3539, 0.104, 0.3347], ["O", 0.9732, 0.0913, 0.7626], ["O", 0.9641, 0.0036, 0.5836], ["O", 0.0676, 0.4388, 0.4021], ["O", 0.3008, 0.4288, 0.7045], ["Ba", 0.7271, 0.0314, 0.7914], ["B", 0.666, 0.1919, 0.6194], ["Ba", 0.1323, 0.0528, 0.8962], ["O", 0.7173, 0.0348, 0.3987], ["B", 0.7717, 0.6128, 0.3257], ["B", 0.1006, 0.7453, 0.927], ["O", 0.3843, 0.2228, 0.051], ["B", 0.6734, 0.3623, 0.5037], ["B", 0.7522, 0.5006, 0.8083], ["Ba", 0.5846, 0.7239, 0.1032], ["Ba", 0.8875, 0.5028, 0.519], ["Ba", 0.5914, 0.2229, 0.9965], ["O", 0.2119, 0.0375, 0.4421], ["Ba", 0.8677, 0.0854, 0.0779], ["O", 0.6704, 0.4278, 0.8405], ["O", 0.4599, 0.6123, 0.6135], ["O", 0.7979, 0.8447, 0.8535], ["O", 0.7909, 0.5254, 0.9127], ["B", 0.97, 0.052, 0.6706], ["B", 0.0654, 0.7254, 0.4987], ["O", 0.2558, 0.9722, 0.7743], ["Ba", 0.8811, 0.1782, 0.4485], ["O", 0.5439, 0.0262, 0.8913], ["O", 0.0635, 0.9687, 0.0788], ["O", 0.0294, 0.2246, 0.1217], ["Ba", 0.4987, 0.4186, 0.6885], ["B", 0.2866, 0.0226, 0.3634], ["O", 0.9885, 0.2827, 0.5898], ["B", 0.0614, 0.3503, 0.6318], ["B", 0.7501, 0.8316, 0.9497], ["Ba", 0.9141, 0.6876, 0.8001], ["Ba", 0.2135, 0.8959, 0.5956], ["O", 0.7232, 0.9793, 0.2149], ["B", 0.7092, 0.4539, 0.947], ["O", 0.0303, 0.4381, 0.6866], ["O", 0.5108, 0.8921, 0.4063], ["Ba", 0.209, 0.246, 0.4278], ["B", 0.1025, 0.8682, 0.0809], ["B", 0.9868, 0.22, 0.2221], ["O", 0.3346, 0.74, 0.6808], ["B", 0.4306, 0.3356, 0.2735], ["O", 0.7594, 0.343, 0.442], ["O", 0.283, 0.9312, 0.3018], ["O", 0.6623, 0.9015, 0.9752], ["O", 0.8766, 0.2301, 0.2346], ["O", 0.7775, 0.7604, 0.0248], ["O", 0.276, 0.4976, 0.0013], ["O", 0.8597, 0.551, 0.3058], ["O", 0.5766, 0.0842, 0.1584], ["O", 0.4368, 0.2562, 0.8704], ["O", 0.4233, 0.7674, 0.5147], ["O", 0.101, 0.8051, 0.1676], ["O", 0.3493, 0.2746, 0.604], ["O", 0.4234, 0.632, 0.9905], ["O", 0.3311, 0.348, 0.2707], ["Ba", 0.2053, 0.327, 0.0942], ["Ba", 0.8544, 0.8377, 0.4843], ["O", 0.765, 0.669, 0.4203], ["Ba", 0.7401, 0.3892, 0.2392], ["Ba", 0.3339, 0.8102, 0.8661], ["Ba", 0.07, 0.9752, 0.297], ["O", 0.68, 0.4183, 0.0382], ["O", 0.7851, 0.1691, 0.9212], ["Ba", 0.8798, 0.2927, 0.7794], ["Ba", 0.5617, 0.6251, 0.4321], ["O", 0.4754, 0.8855, 0.0001], ["O", 0.5969, 0.1135, 0.6437], ["O", 0.6299, 0.458, 0.5193], ["O", 0.5474, 0.91, 0.2244], ["O", 0.1082, 0.5539, 0.2435], ["O", 0.0477, 0.1911, 0.3089], ["O", 0.1673, 0.6867, 0.5012], ["B", 0.4479, 0.8739, 0.4983], ["B", 0.6155, 0.9962, 0.1997], ["O", 0.9903, 0.698, 0.576], ["O", 0.6885, 0.6126, 0.2545], ["Ba", 0.2363, 0.7291, 0.3089], ["O", 0.4613, 0.7533, 0.281], ["B", 0.5021, 0.8477, 0.3056], ["O", 0.5297, 0.3254, 0.2817], ["B", 0.5564, 0.9393, 0.9535], ["B", 0.7708, 0.9942, 0.316], ["Ba", 0.3795, 0.0307, 0.1353], ["B", 0.0849, 0.497, 0.3229], ["O", 0.0421, 0.8006, 0.4214], ["O", 0.622, 0.2756, 0.5571], ["O", 0.0188, 0.6933, 0.9715], ["O", 0.7917, 0.5267, 0.7173], ["B", 0.3595, 0.2298, 0.9429], ["Ba", 0.5299, 0.1115, 0.4374], ["O", 0.7692, 0.1935, 0.6486], ["Ba", 0.9315, 0.6813, 0.1486], ["B", 0.4059, 0.7036, 0.6105], ["O", 0.8739, 0.9637, 0.3217]]}, "structure_after_r2scan": {"lattice_angstrom": [[13.002, 0.584, 0.431], [0.584, 12.623, 0.277], [0.431, 0.277, 11.4]], "sites_fractional": [["B", 0.3638, 0.5568, 0.0388], ["O", 0.4223, 0.9468, 0.5711], ["O", 0.0891, 0.8783, 0.9621], ["B", 0.2366, 0.3264, 0.6984], ["Ba", 0.4176, 0.0909, 0.7499], ["O", 0.1065, 0.7543, 0.8091], ["O", 0.2985, 0.1923, 0.9332], ["Ba", 0.1735, 0.592, 0.66], ["O", 0.1359, 0.2922, 0.6789], ["O", 0.3484, 0.107, 0.3486], ["O", 0.9648, 0.0696, 0.7778], ["O", 0.9694, 0.9952, 0.5762], ["O", 0.1335, 0.4795, 0.4489], ["O", 0.2428, 0.416, 0.7547], ["Ba", 0.7246, 0.0271, 0.8179], ["B", 0.6813, 0.172, 0.6076], ["Ba", 0.1418, 0.1077, 0.8932], ["O", 0.7352, 0.0062, 0.4076], ["B", 0.7754, 0.6076, 0.3031], ["B", 0.058, 0.7839, 0.9129], ["O", 0.3964, 0.2374, 0.0832], ["B", 0.6696, 0.3488, 0.5031], ["B", 0.7017, 0.5412, 0.7494], ["Ba", 0.5891, 0.6858, 0.0807], ["Ba", 0.902, 0.5076, 0.4991], ["Ba", 0.5954, 0.2242, 0.048], ["O", 0.2012, 0.0487, 0.4634], ["Ba", 0.9098, 0.0901, 0.0795], ["O", 0.7616, 0.4757, 0.8341], ["O", 0.3865, 0.5865, 0.5721], ["O", 0.7715, 0.822, 0.7585], ["O", 0.6031, 0.5368, 0.8143], ["B", 0.9668, 0.0331, 0.6765], ["B", 0.0395, 0.7372, 0.4834], ["O", 0.2701, 0.9724, 0.8132], ["Ba", 0.8831, 0.1941, 0.4415], ["O", 0.5388, 0.0206, 0.9363], ["O", 0.1158, 0.9998, 0.1042], ["O", 0.0447, 0.2493, 0.0651], ["Ba", 0.4415, 0.4163, 0.7336], ["B", 0.286, 0.0278, 0.3837], ["O", 0.9834, 0.3073, 0.5796], ["B", 0.0426, 0.3545, 0.6536], ["B", 0.7145, 0.7831, 0.8537], ["Ba", 0.9108, 0.6438, 0.799], ["Ba", 0.2158, 0.8987, 0.6287], ["O", 0.754, 0.9794, 0.1995], ["B", 0.6635, 0.483, 0.9034], ["O", 0.0089, 0.4478, 0.7037], ["O", 0.537, 0.876, 0.4173], ["Ba", 0.2067, 0.2545, 0.4459], ["B", 0.1207, 0.8963, 0.0753], ["B", 0.0115, 0.2616, 0.1831], ["O", 0.3273, 0.724, 0.7043], ["B", 0.4342, 0.3404, 0.2723], ["O", 0.7501, 0.3883, 0.4359], ["O", 0.2971, 0.9308, 0.3298], ["O", 0.6313, 0.8518, 0.9046], ["O", 0.9063, 0.2559, 0.2149], ["O", 0.7351, 0.6877, 0.9085], ["O", 0.3372, 0.4881, 0.9746], ["O", 0.8675, 0.5513, 0.2646], ["O", 0.5763, 0.05, 0.202], ["O", 0.4663, 0.255, 0.8827], ["O", 0.4294, 0.7601, 0.5237], ["O", 0.157, 0.8124, 0.1454], ["O", 0.3178, 0.2655, 0.6467], ["O", 0.3866, 0.6335, 0.0962], ["O", 0.3388, 0.3689, 0.2891], ["Ba", 0.2143, 0.3464, 0.096], ["Ba", 0.8069, 0.8257, 0.521], ["O", 0.7718, 0.6694, 0.3991], ["Ba", 0.7539, 0.4008, 0.2036], ["Ba", 0.3007, 0.7945, 0.9114], ["Ba", 0.0843, 0.9487, 0.3365], ["O", 0.6399, 0.4512, 0.0111], ["O", 0.7752, 0.1736, 0.9503], ["Ba", 0.8633, 0.2842, 0.7978], ["Ba", 0.5869, 0.5936, 0.4679], ["O", 0.4626, 0.8597, 0.0016], ["O", 0.6105, 0.1047, 0.6462], ["O", 0.5951, 0.4046, 0.5669], ["O", 0.6198, 0.8629, 0.2259], ["O", 0.1578, 0.553, 0.2407], ["O", 0.0803, 0.2745, 0.2667], ["O", 0.1447, 0.7486, 0.4808], ["B", 0.4586, 0.864, 0.5097], ["B", 0.647, 0.9676, 0.2094], ["O", 0.9873, 0.6835, 0.5748], ["O", 0.6858, 0.5891, 0.2531], ["Ba", 0.3007, 0.727, 0.3062], ["O", 0.497, 0.7418, 0.288], ["B", 0.5477, 0.824, 0.3104], ["O", 0.5309, 0.3153, 0.2662], ["B", 0.5405, 0.913, 0.9485], ["B", 0.7961, 0.003, 0.3076], ["Ba", 0.3814, 0.0304, 0.1316], ["B", 0.1471, 0.5139, 0.3443], ["O", 0.9834, 0.7825, 0.3921], ["O", 0.6658, 0.2349, 0.5024], ["O", 0.9835, 0.7316, 0.9735], ["O", 0.7338, 0.5856, 0.6501], ["B", 0.3881, 0.2309, 0.9634], ["Ba", 0.5354, 0.0987, 0.4273], ["O", 0.7724, 0.1799, 0.6577], ["Ba", 0.9879, 0.6934, 0.1916], ["B", 0.3803, 0.6877, 0.6064], ["O", 0.8971, 0.0229, 0.2982]]}, "run_times": ["r²SCAN and HSE06 on the channel's crystal in our DFT code (8 atoms): 8 s on 16 vCPUs (Intel Xeon).", "melt, quench and vibrations of the glass with PET-MAD, 6 runs (108 atoms): 2,261 to 2,433 s each on 4 vCPUs (AMD EPYC).", "r²SCAN relaxation of the glass in our DFT code, 6 runs (108 atoms): 517 to 604 s each on 16 vCPUs (AMD EPYC).", "levels of the glass in our DFT code, once with HSE06 and twice with dielectric-dependent PBE0, 6 runs (108 atoms): 249 to 600 s each on 16 vCPUs (AMD EPYC, Intel Xeon).", "melt and quench of the insulator on the channel with PET-MAD, 10 runs (279 atoms): 724 to 1,791 s each on 16 vCPUs (AMD EPYC, Intel Xeon).", "r²SCAN relaxation of the stack in our DFT code, 10 runs (375 atoms): 254 to 774 s each on 16 vCPUs (AMD EPYC, Intel Xeon)."]}